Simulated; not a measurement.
{"formula": "TbCoH4", "space_group": "Cmcm", "property": "band gap", "method": {"name": "HSE06, without phonons or spin–orbit coupling", "program": "our DFT code", "known_error": "In our tests on 44 magnetic insulators of 3d metals, HSE06 missed the measured gap, mostly an edge of absorption, by 0.7 eV on average, and was usually too wide."}, "notes": ["Whether the gap is direct is judged in the zone of the magnetic cell, which is twice as large as the crystal's primitive cell and folds its bands.", "Real 4f levels can lie within the gap, and absorb light below it.", "HSE06 can open a false gap in a magnetic chalcogenide, pnictide or intermetallic compound of V, Cr, Fe, Co or Ni that is really a metal, or make a real gap far too wide: in one of our tests three times the measured one.", "The remaining notes are on the crystal's structure and ground state.", "Tb is calculated as trivalent, with its 4f electrons held in the core, so their moment and levels are left out. Its PAW file is pslibrary's, regenerated with an added f projector that was set by agreement with VASP.", "r²SCAN can choose the wrong magnetic order, or give one to a crystal that really has none."], "caution": "The crystal's structure or ground state is in some doubt; see the notes after the results.", "values": {"band_gap_eV": 1.11, "gap_type": "indirect", "least_direct_gap_eV": 1.56}, "structure": {"cell": {"a": 3.594, "b": 11.6, "c": 4.752}, "sites": [["Tb", "4c", 0, 0.3666, 0.25], ["Co", "4c", 0, 0.0965, 0.25], ["H", "4a", 0, 0, 0], ["H", "4c", 0, 0.5917, 0.25], ["H", "8f", 0, 0.1934, 0.0012]], "relaxed_in": "r²SCAN", "starting_structure": "a calculated one from the Alexandria database"}, "ground_state": {"method": "r²SCAN", "program": "our DFT code", "energy_above_hull_meV_per_atom": 0, "band_gap_eV": 0.06, "magnetic_order_without_4f_moments": "antiferromagnetic"}, "notes_on_the_results": {"notes": ["The remaining notes are on the crystal's structure and ground state.", "Calculated moments can open a gap as narrow as this crystal's in one that is really a metal, as r²SCAN's do in TaSe₂, though a real gap may also be wider."]}, "run_times": {"this_property": ["Our DFT code, HSE06 single point with band energies (24 atoms, 50 k-points, bands at 5 k-points, spin-polarised): 7.5 min on 16 vCPUs (Intel Xeon)."]}}